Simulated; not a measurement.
{"formula": "Ba6SbP2Cl3", "space_group": "C2/m", "property": "Bader charges", "method": {"name": "r²SCAN+rVV10, with Bader's analysis of the density", "program": "our DFT code", "known_error": "In our tests on over 100 crystals, our DFT code's and VASP's mean charges of an element differed by 0.01 e in the median, and by about 0.3 e at most, in perchlorates, where our DFT code's match a calculation with all the electrons."}, "notes": ["A Bader charge is not an oxidation state: in a salt it's usually smaller, and in an alloy it also counts how the atoms share the space.", "Our own script averages the atoms' charges, and gives any maximum of the density on a bond between two like atoms of a non-metal or metalloid to those atoms.", "The values leave out spin–orbit coupling.", "The remaining notes are on the crystal's structure and ground state.", "Without spin–orbit coupling, a narrow gap in r²SCAN+rVV10 of a compound of Sb, Te, Hg or Tl can be too wide as well as too narrow."], "structure": {"cell": {"a": 20.226, "b": 4.746, "c": 9.246, "beta": 100.68}, "sites": [["Ba", "4i", 0.168, 0, 0.1067], ["Ba", "4i", 0.1728, 0, 0.5734], ["Ba", "4i", 0.4925, 0, 0.7439], ["Sb", "2a", 0, 0, 0], ["P", "4i", 0.3323, 0, 0.6601], ["Cl", "2c", 0, 0, 0.5], ["Cl", "4i", 0.3325, 0, 0.1653]], "relaxed_in": "r²SCAN+rVV10", "starting_structure": "a calculated one from the Alexandria database"}, "values": {"mean_charges_e": {"Ba": 1.37, "Sb": -1.8, "P": -1.9, "Cl": -0.88}, "mean_basin_volumes_Å3": {"Ba": 30.3, "Sb": 55.0, "P": 44.3, "Cl": 37.0}}, "ground_state": {"method": "r²SCAN+rVV10", "program": "our DFT code", "energy_above_hull_meV_per_atom": 37, "magnetic_order": "none"}, "run_times": {"this_property": ["Our DFT code, r²SCAN+rVV10 single point with Bader charges (12 atoms, 96 k-points): 22 s on 16 vCPUs (Intel Xeon)."]}}